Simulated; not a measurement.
{"formula": "SrTe3O8", "space_group": "P4_2/m", "property": "electronic permittivity and Born charges", "method": {"name": "HSE06 perturbation theory, with the ions held, on the structure from r²SCAN", "program": "dft", "known_error": "In our tests of HSE06 on 19 crystals without moments, the electronic permittivity was typically 2% from the measured one, and at worst 35% too low."}, "notes": ["The indices and the reflectance, at normal incidence, hold well below the gap and above the vibrations, and the polarisability is by Clausius and Mossotti's relation. A single permittivity is a mean over directions, and the single index and the reflectance follow from the mean electronic permittivity. The principal indices are listed lowest first, and the birefringence is their spread.", "Tensors have x along a and y in the plane of a and b, and a Born tensor is that of the atom at its site's listed position, with a row for each direction of the field. An element's sites are numbered in the structure's order.", "The structure's stability wasn't tested in HSE06.", "The values leave out spin–orbit coupling.", "The remaining notes are on the crystal's structure and ground state.", "The gap in r²SCAN is typically 20 to 30% too narrow, by our tests."], "structure": {"cell": {"a": 6.87, "c": 6.776}, "sites": [["Sr", "2e", 0, 0, 0.25], ["Te", "2c", 0, 0.5, 0], ["Te", "4j", 0.436, 0.2169, 0], ["O", "4j", 0.119, 0.2453, 0], ["O", "4j", 0.3231, 0.9541, 0], ["O", "8k", 0.1852, 0.5901, 0.1947]], "relaxed_in": "r²SCAN", "starting_structure": "a measured one from the Crystallography Open Database"}, "values": {"electronic_permittivity": 4.49, "refractive_index": 2.12, "principal_refractive_indices": [2.027, 2.027, 2.294], "birefringence": 0.267, "reflectance_below_the_gap": 0.129, "electronic_polarisability_Å3_per_formula_unit": 20.5, "electronic_permittivity_tensor": [[4.11, 0, 0], [0, 4.11, 0], [0, 0, 5.26]], "born_charges_e": [{"site": "Sr", "mean": 2.69, "tensor": [[2.79, 0.15, 0], [-0.15, 2.79, 0], [0, 0, 2.49]]}, {"site": "Te1", "mean": 5.96, "tensor": [[5.29, -1.67, 0], [-0.54, 5.63, 0], [0, 0, 6.96]]}, {"site": "Te2", "mean": 4.92, "tensor": [[4.7, -1.06, 0], [-1.13, 3.52, 0], [0, 0, 6.55]]}, {"site": "O1", "mean": -2.43, "tensor": [[-3.29, 0.73, 0], [1.01, -2.4, 0], [0, 0, -1.61]]}, {"site": "O2", "mean": -1.98, "tensor": [[-2.18, 0.89, 0], [0.45, -2.35, 0], [0, 0, -1.41]]}, {"site": "O3", "mean": -2.42, "tensor": [[-1.72, -0.03, -0.36], [-0.12, -1.4, -0.18], [-1.02, -0.28, -4.13]]}]}, "ground_state": {"method": "r²SCAN", "program": "dft", "energy_above_hull_meV_per_atom": 0, "magnetic_order": "none"}, "run_times": {"this_property": ["HSE06 single point (24 atoms, 3×3×3 k-mesh): 19 s on 16 vCPUs (AMD EPYC).", "HSE06 DFPT permittivity and Born charges with their ground state (24 atoms, 3×3×3 k-mesh, 6×6×6 k-mesh for the field's response in a reduced basis, 2×2×2 k-mesh for the exact exchange in that response): 36 min on 32 vCPUs (AMD EPYC).", "Together these used 19 vCPU-hours."]}}